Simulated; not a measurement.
{"formula": "V6O5F19", "space_group": "P1", "property": "band gap", "method": {"name": "HSE06, without phonons or spin–orbit coupling", "program": "dft", "known_error": "In our tests on seven magnetic oxides of Ti or V, HSE06's gap was 0.9 to 2.2 eV wider than the measured one."}, "notes": ["Whether the gap is direct is judged in the zone of the magnetic cell, which is twice as large as the crystal's primitive cell and folds its bands.", "Excitations within a partly filled d shell can absorb light far below this gap.", "The remaining notes are on the crystal's structure and ground state.", "r²SCAN+U+rVV10 can choose the wrong magnetic order, or give one to a crystal that really has none.", "A U can give moments to a compound with one d electron that really has none, as it does the metal SrVO₃, and VO₂, whose ions really pair."], "caution": "The crystal's structure or ground state is in some doubt; see the notes after the results.", "values": {"band_gap_eV": 3.57, "gap_type": "direct", "least_direct_gap_eV": 3.57, "sizes_of_the_largest_moments_within_atomic_spheres_μB": {"V": 0.74}}, "structure": {"cell": {"a": 5.476, "b": 5.475, "c": 12.203, "alpha": 77.06, "beta": 89.72, "gamma": 88.84}, "sites": [["V", "1a", 0, 0, 0], ["V", "1a", 0.0226, 0.6409, 0.6669], ["V", "1a", 0.4746, 0.9089, 0.3331], ["V", "1a", 0.5258, 0.5257, 1.0001], ["V", "1a", 0.5736, 0.1447, 0.6666], ["V", "1a", 0.9718, 0.3576, 0.3334], ["O", "1a", 0.2637, 0.116, 0.3329], ["O", "1a", 0.7813, 0.9347, 0.6657], ["O", "1a", 0.7646, 0.1562, 0.334], ["O", "1a", 0.8211, 0.4341, 0.667], ["O", "1a", 0.7952, 0.7983, -0.0009], ["F", "1a", 0.0487, 0.656, 0.8072], ["F", "1a", 0.0524, -0.0194, 0.1419], ["F", "1a", 0.0577, 0.3152, 0.4735], ["F", "1a", 0.2978, 0.2947, 1.0012], ["F", "1a", 0.3039, -0.023, 0.6664], ["F", "1a", 0.3079, 0.6389, 0.3326], ["F", "1a", 0.3012, 0.4715, 0.6677], ["F", "1a", 0.2781, 0.7881, 0.9998], ["F", "1a", 0.555, 0.1564, 0.8077], ["F", "1a", 0.5544, 0.4891, 0.1441], ["F", "1a", 0.5567, 0.8199, 0.4741], ["F", "1a", 0.5536, 0.3012, 0.5262], ["F", "1a", 0.5521, 0.6288, 0.8559], ["F", "1a", 0.5598, 0.9613, 0.1924], ["F", "1a", 0.7897, 0.282, 0.0005], ["F", "1a", 0.8032, 0.6366, 0.3338], ["F", "1a", 1.0515, 0.7929, 0.5263], ["F", "1a", 1.0546, 0.1265, 0.8586], ["F", "1a", 1.0544, 0.4546, 0.1927]], "relaxed_in": "r²SCAN+U+rVV10 (U = 1 eV on V)", "starting_structure": "a calculated one from the Materials Project"}, "ground_state": {"method": "r²SCAN+U+rVV10", "program": "dft", "energy_above_hull_meV_per_atom": 15, "band_gap_eV": 1.81, "magnetic_order": "antiferromagnetic"}, "notes_on_the_results": {"notes": ["The remaining notes are on the crystal's structure and ground state.", "The crystal's relaxation moved far from the starting structure."]}, "run_times": {"this_property": ["HSE06 single point with band energies (60 atoms, 12 k-points, bands at 6 k-points, spin-polarised): 4.0 min on 32 vCPUs (Intel Xeon)."]}}